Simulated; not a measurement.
{"formula": "CaFeSn2O6", "space_group": "P4_2/nmc", "property": "effective masses", "method": {"name": "r²SCAN+U without spin–orbit coupling or phonons, as the bare bands' conductivity masses, averaged over each edge's carriers at 300 K", "program": "The DFT code and BoltzTraP2 26.3.1"}, "notes": ["A carrier's mass is the harmonic mean over directions.", "The distance to the next band is the least at one k-point, among the states within 0.1 eV of the edge.", "A density-of-states mass is that of one band with both spins which would hold as many carriers.", "The moments are held in their order, which a real crystal may have lost at 300 K. Another order, even of nearly the same energy, can halve or double a heavy mass.", "These masses can depend strongly on the U, and with the same U two codes differed by a quarter in one of our tests. Real carriers in such a crystal may hop as small polarons, which are left out.", "The remaining notes are on the crystal's structure and ground state.", "In our tests on oxides, the gap in r²SCAN with a U missed measured ones by 0.5 eV on average, and was about as often too wide as too narrow.", "r²SCAN+U can choose the wrong magnetic order, or give one to a crystal that really has none."], "caution": "Some of these results are doubtful; see the notes after them.", "structure": {"origin_choice": 2, "cell": {"a": 7.767, "c": 7.843}, "sites": [["Ca", "4d", 0.25, 0.25, 0.2203], ["Fe", "2a", 0.75, 0.25, 0.75], ["Fe", "2b", 0.75, 0.25, 0.25], ["Sn", "8e", 0, 0, 0], ["O", "8f", 0.0635, 0.9365, 0.25], ["O", "8g", 0.25, 0.0679, 0.9602], ["O", "8g", 0.25, 0.5454, 0.5844]], "relaxed_in": "r²SCAN+U (U = 2.5 eV on Fe)", "starting_structure": "a calculated one from the Open Quantum Materials Database"}, "values": {"electron_mass_mₑ": 0.31, "electron_masses_by_direction_mₑ": {"in the ab plane": 0.29, "along c": 0.33}, "electron_density_of_states_mass_mₑ": 0.19, "effective_density_of_conduction_states_at_300_K_per_cm3": 2.1e+18, "conduction_bottom_at": "Γ", "distance_to_the_next_conduction_band_of_its_spin_eV": 2.57, "distance_to_the_conduction_bottom_of_the_other_spin_eV": 0.13, "hole_mass_mₑ": 17, "hole_masses_by_direction_mₑ": {"in the ab plane": 17, "along c": 17}, "hole_density_of_states_mass_mₑ": 9.5, "effective_density_of_valence_states_at_300_K_per_cm3": 7.4e+20, "valence_top_at": "Γ", "distance_to_the_next_valence_band_of_its_spin_eV": 0.0, "distance_to_the_valence_top_of_the_other_spin_eV": 0.51}, "ground_state": {"method": "r²SCAN+U", "program": "dft", "energy_above_hull_meV_per_atom": 6, "magnetic_order": "ferromagnetic", "kind_of_order_is_decided_in_this_method": false}, "notes_on_the_results": {"notes": ["The remaining notes are on the crystal's structure and ground state.", "The lowest calculated mixture of competing phases rests on the fitted energy of Fe, with which that metal's compounds are usually off by 0.1 eV for each of its atoms, and seldom by over 0.3. Alloys and other metal-rich compounds of Fe are left out in r²SCAN+U, and one of them might lower the mixture.", "The magnetic order is undecided, since the lowest states are too close to rank with confidence.", "The gap depends on the order: in r²SCAN+U and on the same k-points, another state, with opposed spins and no net moment, has a gap that is 0.09 eV wider."], "on_the_method": {"known_error": "We have no test on magnets or on bands as narrow as its holes', whose masses depend strongly on the functional and the U, and whose real carriers often hop as small polarons."}}, "run_times": {"this_property": ["r²SCAN+U single point with band energies, 9 runs (40 atoms, 128 k-points, spin-polarised): from 32 s (bands at 1 k-point) to 2.7 min (bands at 160 k-points) on 16 vCPUs (AMD EPYC), summing to 15 min.", "BoltzTraP2, band interpolation and Boltzmann transport (40 atoms, 6 bands, 149 irreducible k-points): 4 s on 4 vCPUs (AMD EPYC).", "Together these used 3.9 vCPU-hours."]}}